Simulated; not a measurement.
{"formula": "CoIrPt2", "space_group": "R3m", "property": "electric field gradients and quadrupole couplings", "method": {"name": "r²SCAN", "program": "dft", "known_error": "In our tests on 74 crystals, none a known magnet or with a U, 83 quadrupole couplings lay typically 10% from the measured ones, but small ones can be far off, and in four salts with nearly degenerate d orbitals Fe's Mössbauer splittings were mostly 1.6 to 3 times too large."}, "notes": ["Spin–orbit coupling is left out, which can move the gradients at and beside Ir and Pt. In our tests it moved some heavy elements' by next to nothing, and Bi's in Bi₂Se₃ by over half.", "The gradients are those of the magnetic state, whose order, uneven filling of the orbitals or slight distortion can give a site a gradient or an asymmetry that the structure's symmetry forbids.", "The remaining notes are on the crystal's structure and ground state.", "r²SCAN puts the magnetic metals Cr, Fe and Co too low in energy beside many of their compounds, so one that has been made can seem unstable, most of all where that element is among its competing phases.", "r²SCAN can give a metal moments that are too large, or that the real one lacks, and can choose the wrong order."], "caution": "Some of these results are doubtful; see the notes after them.", "structure": {"cell": {"a": 2.714, "c": 26.566}, "sites": [["Co", "3a", 0, 0, 0], ["Ir", "3a", 0, 0, 0.2574], ["Pt", "3a", 0, 0, 0.5027], ["Pt", "3a", 0, 0, 0.7455]], "relaxed_in": "r²SCAN", "starting_structure": "a calculated one from the Alexandria database"}, "values": {"sites": null}, "ground_state": {"method": "r²SCAN", "program": "dft", "energy_above_hull_meV_per_atom": 111, "magnetic_order": "antiferromagnetic"}, "notes_on_the_results": {"notes": ["The gradients are for atoms at rest. Vzz is the tensor's principal value of largest size, in 10²¹ V/m², and η its asymmetry. C_Q is the size of eQVzz/h, for ¹⁹¹Ir, which has spin 3/2 and Q = +816 mb (Stone, IAEA, INDC(NDS)-0833, 2021). A site's number counts its element's sites in the structure's order. None is given as a value, since a gradient at Ir didn't settle.", "The gradient at Ir didn't settle, since its Vzz of about +0.42 changes by 0.77 on a coarser mesh of k-points.", "Vzz at other sites: Co −2.44, Pt1 +2.15, Pt2 +7.03.", "At another element's site that isn't called unsure, a coarser mesh of k-points may change the gradient by up to a quarter, or by 0.04 × 10²¹ V/m² where it is small."]}, "run_times": {"this_property": ["r²SCAN single point with electric field gradients, 2 runs (8 atoms, spin-polarised, 800 eV cutoff): 4.4 min (1,728 k-points) and 5.5 min (4,096 k-points) on 16 vCPUs."]}}